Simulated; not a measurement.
{"film": "amorphous In–Zn oxide (In:Zn = 1:2)", "defect": "one F in place of an O", "series": "F atoms in place of O in amorphous In–Zn oxide (In:Zn = 1:2), from site to site", "method": "Plane-wave PAW DFT in our DFT code, at the one k-point (¼, ¼, ¼) and at the film's own fixed lattice. r²SCAN found the structures, with the middle of a smooth cutoff at 330 eV in the searches and then at 540 eV. HSE06, DD-PBE0 and HISS are single points at those structures, at 510 eV. DD-PBE0 has 1/ε∞ = 0.249 of exact exchange, by the film's calculated ε∞, and HISS is a double range-separated hybrid. An even number of electrons was relaxed without spin, and then tested for a lower magnetic state in r²SCAN, but not in the hybrids. \"HSE06, relaxed\" is no single point, but has each structure converged again in HSE06. At each charge DFT relaxed starting structures about the site. Where a first round of those gave a form of the wanted sort, with an even number of electrons, a learned potential proposed more. The lowest form of that sort was taken, which needn't be the lowest in the cell. Where hops were searched, it then settled, step by step, into any lower minimum that it reaches with its charge kept, either over less than 0.2 eV or, if that minimum is no hop away, by a way no higher than its lowest hop. The film wasn't annealed about it. At +1 it's the ion F⁻ at the chosen O's site, or within 2.5 Å of it. At −1, r²SCAN searched for a form that traps two further electrons on metals, of which one lies within 4.2 Å of that site or of the ion. Where there is none, or the level (+1/−1) lies over the conduction edge, it's a shallow donor as far as this search shows, and any such trap is at most metastable. Its starts had the ion at or beside its site, so that form and level are for an ion that has had no time to diffuse away. Parting into a neutral vacancy and a distant ion is often lower, and is estimated apart, where both were calculated. That adds the vacancy's formation energy to that of the added ion that is its cell's lowest in r²SCAN, with no interaction or barrier. Charge 0 wasn't searched, since all three traps of one electron that we tested gave it to the band in a larger cell. A formation energy has the Fermi level at the same method's conduction edge, counts F from ½F₂ and O from ½O₂ at rest, and has Kumagai and Oba's correction for a charge's images. A level (q/q′) is the Fermi level at which those charges' lowest forms tie. Unless they say otherwise, levels are counted from the same method's conduction edge in the perfect cell, with its atoms at rest, so a positive one is in the band. The valence edge is that cell's highest filled level, and a level under it means that the holes would rather be in the band. Two charges' forms may lie at different places, and what is calculated from both then includes the energy of that move. The edges are from a 2×2×2 mesh through Γ. Electrons that spread over more than a quarter of the atoms are the band's, and give no value. Atoms' charges and spins, lengths and harmonic wavenumbers are r²SCAN's, the last with all but the defect's own atoms held. A free energy adds the ideal gases, those atoms' modes and an O₂'s spin states, less the chosen O's three modes for each O of the film that those atoms include or replace, and no other change in the film's vibrations or edges. To see whether the glass itself had relaxed, each of r²SCAN's forms was undone and relaxed, which can miss a gain. A form one hop away wasn't, and may include one. It's the end of a hop that was recorded, and others may end lower. In, Ga and Zn count as bonded to O, F or N within 2.65, 2.35 and 2.5 Å, and to Cl within 0.35 more. Two anions are bonded within 2.1 Å, or 2.3 with Cl. A metal's count of O leaves out an added O₂. Its bond to O is broken or made if it passes that length by 0.15 Å on both sides. Coordinates are in Å from the middle of the defect's anions, or from the O that has most of a lone hole, as are a form's distances to the chosen site and to other forms. The film's change leaves out any atom that is added or taken out, with its bonds.", "film's_making": "The film is modelled by 7 cubic, periodic and stoichiometric cells of 156 atoms, with no surface and no hydrogen of their own. A learned potential cooled each from a melt, at 10 K/ps from 1,900 to 700 K, at no pressure. 1 more of this film's cells was dropped for beginning to crystallise. r²SCAN relaxed the cells to zero pressure, though a cube keeps a shear stress of about 1 GPa, and aged them: it put a vacancy (neutral, and +2) or a proton at each O, or a hydride beside each metal atom, relaxed, undid that and relaxed again, and kept any form that was over 0.04 eV lower with no O–O or metal–metal bond. A wider search can still find lower ones. A sputtered or ALD film isn't made so, and its structure may differ.", "known_errors": "At 30 sites of ten such defects in three compositions, r²SCAN's search was repeated with up to twice the starts and other random shakes. Of their 55 forms, 51 kept their energy within 0.05 eV. The other four differed by 0.3 to 0.5 eV (20 to 35% of r²SCAN's mean gap), two each way, so a search can miss a lower form. The two that fell were among the five traps beside F or Cl, so the level (+1/−1) may well be too high, there by 0.15 eV. In cells four times as large, relaxed again in r²SCAN at the lower cutoff and with no new search, 55 formation energies moved by 0.13 eV, and 39 levels by 0.12 (root mean squares; both about 9% of that gap). Those of charged added O, of two holes and of two trapped electrons moved by up to 0.5. At the same structures, 16 r²SCAN levels differed in VASP by 0.04 eV, and 47 formation energies by 0.08 (root mean squares; 3 and 6% of that gap). From each method's conduction edge, 27 two-electron levels of added O, and of N, F or Cl in an O's place, lay on average 0.60 eV higher in r²SCAN than in the RPA with G₀W₀'s edge, and 0.42 higher in HSE06 (20 and 14% of G₀W₀'s gap). DD-PBE0's and HISS's differed from the RPA's by 2 and 4% of it (root mean squares).", "lab_check": "No energy or level of this defect in an amorphous film was compared with a measurement, so those and their trends with composition are unchecked. In crystals, the enthalpies of making ZnF₂ and GaF₃ from their metals' oxides and F₂, with O₂ given off, were compared with measured ones, at 298 K and with r²SCAN's harmonic modes. HSE06's were 2.5% off (0.05 eV for each F; a root mean square), within our bar of 0.2 eV, r²SCAN's and DD-PBE0's 3%, and HISS's 6%. In crystalline In₂O₃ and ZnO, r²SCAN's search found no form that traps further electrons. That agrees with measured films of In₂O₃ and (Mg,Zn)O, in which F is a shallow donor, though most of their F gives no carrier. HSE06's gap of amorphous InGaZnO₄ is 21% under measured ones, and DD-PBE0's and HISS's are 8 to 9% over.", "cell": {"atoms": "In24 Zn48 O84", "side_Å": 12.46, "film's_density_g/cm³": 6.17}, "site": "cell 1, site 98 (In4), an O that was chosen at random, apart from its cell's others", "that_O_in_the_perfect_film": {"its_metals_(and_how_many_O_each_has)": "In at 2.11 Å (5 O), In at 2.13 Å (5 O), In at 2.26 Å (6 O), In at 2.32 Å (6 O)", "Bader_charge_e": -1.29, "electron's_potential_energy_over_the_mean_at_O_eV": -0.45, "atoms_within_3.5_Å_of_it_xyz": "O 0.00 0.00 0.00; In -1.93 0.61 0.61; In 0.40 -2.07 0.34; In 0.67 0.00 -2.16; In 1.53 0.97 1.44; O 1.97 -1.12 1.51; O -1.53 2.34 -0.54; Zn 0.61 2.82 -0.62; O 2.38 1.89 -0.25; O 2.54 -0.63 -1.60; O -1.27 -0.25 -2.87; O -1.60 -2.65 0.70; O 0.49 -2.58 -1.85; O 0.42 2.08 -2.50; O -2.01 -0.40 2.57; O 0.46 2.86 1.59"}, "cell's_gap_eV": {"r²SCAN": 0.96, "HSE06": 2.05, "DD-PBE0": 2.73, "HISS": 2.94, "HSE06, relaxed": 2.13}, "calculated_static_permittivity_in_the_correction": 14.1, "charges": [{"charge": "+1", "starting_structures": "35", "it_is": "a fluoride ion", "its_anions": [{"atom": "F", "its_metals_(and_how_many_O_each_has)": "In at 2.13 Å (4 O), In at 2.19 Å (4 O), In at 2.64 Å (4 O)", "Bader_charge_e": -0.81}], "from_the_chosen_site_Å": 0.28, "film's_change": {"furthest_move": "O by 0.94 Å", "move_over_0.5_Å": "2 O and 1 Zn", "bonds_broken": "2 In–O and 2 Zn–O", "bonds_made": "1 In–O and 2 Zn–O"}, "its_own_atoms'_wavenumbers_cm⁻¹": [432, 266, 125], "of_which_the_images'_correction_in_r²SCAN_eV": 0.09, "to_add_for_a_free_energy_eV": {"against": "1 bar of F₂ and 0.2 bar of O₂", "100 °C": -0.07}}, {"charge": "−1", "starting_structures": "48, of which 35 shared their charge with a band, or had no bond to hold it", "it_is": "a fluoride ion, with two electrons trapped near it", "its_anions": [{"atom": "F", "its_metals_(and_how_many_O_each_has)": "In at 2.27 Å (3 O), In at 2.30 Å (5 O), In at 2.38 Å (4 O)", "Bader_charge_e": -0.82}], "trapped_electrons": {"of_the_highest_filled_level": "In with 3 O has 17% (and gains 0.73 e), In with 3 O has 11% (and gains 0.36 e)", "closest_of_those_metals": "In–In at 2.72 Å, against 3.56 in the perfect film"}, "from_the_chosen_site_Å": 2.46, "film's_change": {"furthest_move": "In by 1.77 Å", "move_over_0.5_Å": "3 In, 6 Zn and 10 O", "bonds_broken": "7 In–O and 5 Zn–O", "bonds_made": "4 In–O and 8 Zn–O"}, "atoms_within_3.5_Å_xyz": "F 0.00 0.00 0.00; In -0.20 0.26 2.25; In -0.05 2.21 -0.63; In 2.22 -0.14 -0.84; O 0.97 -1.37 -1.97; Zn 0.45 -2.54 -0.48; O 0.23 2.25 1.45; O 2.10 1.91 -0.67; O -2.12 -0.45 2.20; O -0.05 1.60 -2.66; O -1.42 -2.79 -0.40; Zn -0.01 -0.28 -3.19; O -2.19 2.27 -0.87; In 2.43 -0.41 2.40", "its_own_atoms'_wavenumbers_cm⁻¹": [330, 237, 173], "trapped_electrons'_Kohn–Sham_level_from_the_conduction_edge_eV": {"r²SCAN": -0.6, "HSE06": -1.32, "DD-PBE0": -1.98, "HISS": -1.95, "HSE06, relaxed": -1.37}, "of_which_the_images'_correction_in_r²SCAN_eV": 0.01, "to_add_for_a_free_energy_eV": {"against": "1 bar of F₂ and 0.2 bar of O₂"}}], "between_the_charges'_forms_in_r²SCAN_Å": {"+1 and −1": 2.5}, "levels_from_the_conduction_edge_eV": {"(+1/−1)": {"r²SCAN": 0.97, "HSE06": 0.71, "DD-PBE0": 0.41, "HISS": 0.35, "HSE06, relaxed": 0.69}}, "stablest_of_these_charges_at_the_conduction_edge,_before_any_hop": {"r²SCAN": "+1", "HSE06": "+1", "DD-PBE0": "+1", "HISS": "+1", "HSE06, relaxed": "+1"}, "those_methods_agree_on_it": true, "formation_energy_of_this_site's_bare_vacancy,_before_any_settling_elsewhere,_by_charge_eV": {"+2": {"r²SCAN": 3.17, "HSE06": 3.34, "DD-PBE0": 3.96, "HISS": 4.46, "HSE06, relaxed": 3.39}, "0": {"r²SCAN": 3.33, "HSE06": 2.99, "DD-PBE0": 3.01, "HISS": 3.44, "HSE06, relaxed": 2.98}}, "if_it_parts_into_that_vacancy_and_a_distant_ion": {"added_ions_compared_in_this_cell": 2, "formation_energy_of_the_lowest_at_−1_eV": {"r²SCAN": -3.2, "HSE06": -3.16, "DD-PBE0": -3.48, "HISS": -3.8, "HSE06, relaxed": -3.18}, "its_sum_with_the_neutral_vacancy's_eV": {"r²SCAN": 0.12, "HSE06": -0.17, "DD-PBE0": -0.47, "HISS": -0.36, "HSE06, relaxed": -0.21}, "that_sum_over_the_searched_form_at_−1_eV": {"r²SCAN": -0.56, "HSE06": -0.49, "DD-PBE0": -0.48, "HISS": -0.25, "HSE06, relaxed": -0.49}, "level_(+1/−1)_with_that_sum,_from_the_conduction_edge_eV": {"r²SCAN": 0.69, "HSE06": 0.47, "DD-PBE0": 0.17, "HISS": 0.23, "HSE06, relaxed": 0.44}}, "notes": ["At charge −1 the ion lies 2.5 Å from its site, so that form may be better seen as an added ion near a neutral vacancy.", "At charge +1, the film doesn't go back once the defect is undone, but in r²SCAN stays 0.08 eV over where it began.", "At charge −1, the film doesn't go back once the defect is undone, but in r²SCAN stays 0.12 eV over where it began.", "In r²SCAN, HSE06, DD-PBE0, HISS and relaxed HSE06 it's a shallow donor here, unless the ion can leave its site behind, and this form at −1 is at most metastable."], "note_on_the_runs": "A run of rough relaxations has up to four, with the time of all and the steps of the longest.", "run_times": ["rough r²SCAN relaxations of a search, in our DFT code, 39 runs (156 atoms): 111 to 3,854 s each on 4 vCPUs (AMD EPYC, Intel Xeon).", "relaxations with a learned potential, and not DFT (156 atoms): 6 s on one shared H100.", "r²SCAN relaxation and single point, in our DFT code, 4 runs (156 atoms): 161 to 453 s each on 8 vCPUs (AMD EPYC, Intel Xeon).", "single points in HSE06, DD-PBE0, HISS, with the search for lower states, in our DFT code, 2 runs (156 atoms): 37 to 41 s each on one H100.", "HSE06 relaxation and single point, in our DFT code, 2 runs (156 atoms): 21 to 23 s each on one H100.", "r²SCAN force constants by finite differences, in our DFT code, 3 runs (156 atoms): 137 to 421 s each on 8 vCPUs (AMD EPYC, Intel Xeon).", "the molecule F₂ in each method, with its modes, in our DFT code (2 atoms): 186 s on 8 vCPUs (AMD EPYC).", "the molecule O₂ in each method, in our DFT code (2 atoms): 65 s on one H200.", "rough r²SCAN relaxations of a search, in our DFT code (156 atoms): 11 s on one H200.", "r²SCAN relaxation and single point, in our DFT code (156 atoms): 20 s on one H200.", "single points in HSE06, DD-PBE0, HISS, with the search for lower states, in our DFT code (156 atoms): 81 s on one H200.", "HSE06 relaxation and single point, in our DFT code (156 atoms): 23 s on one H200.", "single points in r²SCAN, HSE06, DD-PBE0, HISS, with the search for lower states, in our DFT code (156 atoms): 101 s on one H200.", "single points in HSE06, with the search for lower states, in our DFT code (156 atoms): 31 s on one H200."]}